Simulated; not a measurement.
{"formula": "SnV4O12", "space_group": "C2", "property": "phonon spectrum", "method": {"name": "harmonic phonons by finite displacements in r²SCAN", "program": "The DFT code for the forces and phonopy 4.13 for the dynamical matrices, with our own scripts for the force constants, their interpolation and the sums", "known_error": "In our tests of r²SCAN on insulators without moments, the highest optical frequency at Γ, without any longitudinal shift, was typically 1.3% from the measured one (91 crystals) and the entropy at 298 K 1.2% (62), with nine in ten within about 6 and 4%, but one soft polar mode was 30% too low. Those tests had phonopy's usual interpolation, and not this one, which hasn't been tested against measurement. It's least sure for the softest sound waves, which it can make too stiff or too soft, and so for the displacements, above all in layers, chains or molecules."}, "notes": ["The force constants are from frozen waves at 6 distinct wavevectors, on a superlattice that is at least 11 Å across. One further wave was calculated apart, and the interpolation doesn't use it.", "The LO–TO splitting is from Born charges and ε∞ found by perturbation theory with r²SCAN.", "The optical frequencies at Γ are without the shift of the longitudinal modes.", "The sums over the modes are given whether or not the crystal survives to each temperature, and leave out anharmonicity and thermal expansion.", "An instability between the calculated wavevectors could be missed, as could a weak one to a uniform strain.", "The Debye temperature is that of a Debye spectrum with the same mean frequency, and can lie far from the usual one, which rests on the sound waves.", "Wavevectors q are in the reciprocal axes of the conventional cell.", "The values leave out spin–orbit coupling.", "The remaining notes are on the crystal's structure and ground state.", "In our tests on thirteen oxides of pentavalent V, the gap in r²SCAN was from 13% narrower than the measured one to 30% wider, and more often wider."], "values": {"has_imaginary_modes": false, "highest_frequency_cm-1": 1078, "optical_frequencies_at_gamma_cm-1": [70, 75, 88, 95, 101, 112, 118, 144, 144, 162, 184, 186, 206, 223, 224, 228, 251, 257, 288, 306, 307, 319, 322, 336, 354, 356, 366, 378, 420, 431, 448, 457, 507, 531, 571, 572, 684, 689, 753, 798, 861, 867, 901, 930, 943, 974, 1041, 1063], "highest_longitudinal_frequency_at_gamma_cm-1": 1075, "frequencies_at_zone_boundary_cm-1": {"q = (1, 0, 0)": [24, 54, 54, 61, 74, 81, 112, 114, 132, 134, 146, 165, 174, 191, 195, 199, 214, 239, 243, 264, 267, 283, 290, 310, 313, 317, 332, 335, 355, 355, 375, 431, 439, 449, 454, 529, 530, 568, 577, 682, 691, 788, 808, 811, 894, 921, 941, 951, 1009, 1036, 1078], "q = (1/2, 1/2, 1/2)": [36, 45, 54, 70, 78, 92, 109, 127, 151, 157, 165, 168, 171, 185, 197, 221, 223, 229, 236, 245, 255, 271, 284, 300, 310, 321, 330, 346, 352, 366, 373, 416, 432, 455, 470, 515, 527, 558, 565, 734, 776, 792, 795, 870, 911, 921, 951, 955, 984, 1054, 1058], "q = (0, 0, 1/2)": [37, 48, 52, 82, 86, 90, 99, 116, 123, 150, 160, 169, 177, 181, 193, 211, 216, 230, 246, 248, 253, 268, 276, 295, 314, 334, 338, 353, 355, 368, 380, 415, 432, 456, 467, 516, 524, 558, 563, 722, 759, 801, 867, 871, 877, 937, 956, 963, 965, 1041, 1064], "q = (1/2, 1/2, 0)": [37, 50, 56, 61, 73, 86, 97, 100, 117, 130, 140, 153, 178, 182, 192, 211, 219, 238, 240, 244, 256, 289, 304, 307, 312, 321, 331, 346, 353, 368, 375, 424, 443, 445, 460, 510, 532, 570, 574, 683, 690, 773, 805, 871, 884, 912, 945, 951, 1000, 1056, 1068], "q = (1, 0, 1/2)": [45, 58, 60, 74, 85, 106, 111, 147, 155, 156, 165, 166, 179, 182, 196, 212, 225, 228, 234, 244, 251, 281, 281, 297, 301, 327, 330, 346, 353, 357, 375, 415, 436, 454, 471, 516, 522, 560, 570, 750, 778, 792, 793, 812, 922, 924, 954, 955, 1000, 1037, 1068]}, "dispersion_cm-1": {"(ζ, 0, 0)": {"ζ = 0": [0, 0, 0, 70, 75, 88, 96, 101, 112, 118, 144, 145, 175, 184, 187, 207, 223, 226, 228, 256, 257, 294, 306, 307, 322, 324, 336, 354, 357, 373, 378, 420, 433, 448, 462, 509, 531, 572, 573, 684, 689, 753, 801, 867, 901, 930, 943, 974, 983, 1041, 1065], "ζ = 1/2*": [37, 41, 57, 62, 74, 85, 103, 108, 114, 124, 140, 150, 178, 186, 191, 203, 223, 233, 242, 254, 260, 294, 303, 308, 309, 323, 334, 343, 356, 366, 375, 427, 439, 444, 460, 513, 534, 569, 576, 682, 691, 765, 807, 847, 895, 930, 945, 948, 1003, 1039, 1072], "ζ = 1": [24, 54, 54, 61, 74, 81, 112, 114, 132, 134, 146, 165, 174, 191, 195, 199, 214, 239, 243, 264, 267, 283, 290, 310, 313, 317, 332, 335, 355, 355, 375, 431, 439, 449, 454, 529, 530, 568, 577, 682, 691, 788, 808, 811, 894, 921, 941, 951, 1009, 1036, 1078]}, "(0, ζ, 0)": {"ζ = 0": [0, 0, 0, 70, 75, 90, 95, 103, 112, 119, 144, 154, 162, 186, 187, 206, 223, 224, 228, 251, 262, 288, 306, 307, 319, 323, 340, 356, 362, 366, 378, 422, 431, 457, 457, 507, 532, 571, 572, 683, 689, 788, 798, 861, 889, 901, 943, 956, 994, 1063, 1075], "ζ = 1/2*": [31, 48, 56, 63, 78, 87, 93, 114, 118, 131, 137, 157, 163, 189, 191, 209, 218, 230, 238, 249, 260, 294, 299, 307, 315, 323, 326, 348, 359, 368, 368, 430, 434, 453, 454, 518, 531, 570, 574, 683, 690, 787, 801, 849, 893, 901, 943, 955, 1002, 1051, 1078], "ζ = 1": [24, 54, 54, 61, 74, 81, 112, 114, 132, 134, 146, 165, 174, 191, 195, 199, 214, 239, 243, 264, 267, 283, 290, 310, 313, 317, 332, 335, 355, 355, 375, 431, 439, 449, 454, 529, 530, 568, 577, 682, 691, 788, 808, 811, 894, 921, 941, 951, 1009, 1036, 1078]}, "(0, 0, ζ)": {"ζ = 0": [0, 0, 0, 70, 75, 88, 95, 101, 112, 118, 144, 145, 166, 184, 186, 206, 223, 224, 228, 251, 257, 289, 306, 309, 322, 323, 336, 354, 357, 370, 378, 420, 431, 448, 460, 508, 531, 572, 584, 689, 753, 778, 850, 867, 893, 930, 942, 974, 982, 1041, 1064], "ζ = 1/4*": [25, 34, 52, 73, 84, 95, 103, 112, 126, 135, 141, 158, 172, 179, 190, 204, 216, 229, 233, 240, 258, 286, 297, 302, 317, 328, 342, 343, 361, 368, 379, 417, 432, 452, 465, 503, 533, 566, 575, 714, 754, 788, 851, 867, 888, 939, 943, 968, 978, 1041, 1063], "ζ = 1/2": [37, 48, 52, 82, 86, 90, 99, 116, 123, 150, 160, 169, 177, 181, 193, 211, 216, 230, 246, 248, 253, 268, 276, 295, 314, 334, 338, 353, 355, 368, 380, 415, 432, 456, 467, 516, 524, 558, 563, 722, 759, 801, 867, 871, 877, 937, 956, 963, 965, 1041, 1064]}}, "density_of_states": {"bin_width_cm-1": 100, "percent_of_modes": [12, 18, 16, 16, 8, 8, 1, 5, 5, 8, 4]}, "mean_frequency_cm-1": 414, "mean_frequency_by_element_cm-1": {"Sn": 192, "V": 403, "O": 436}, "debye_temperature_of_the_mean_frequency_K": 794, "widest_gap_cm-1": 93, "branch_groups": [{"branches": 31, "range_cm-1": [0, 380], "kinetic_energy_percent": {"O": 69, "V": 23}}, {"branches": 4, "range_cm-1": [415, 471], "kinetic_energy_percent": {"O": 85}}, {"branches": 2, "range_cm-1": [502, 535], "kinetic_energy_percent": {"O": 53, "V": 44}}, {"branches": 2, "range_cm-1": [557, 588], "kinetic_energy_percent": {"V": 54, "O": 46}}, {"branches": 10, "range_cm-1": [681, 1009], "kinetic_energy_percent": {"O": 78, "V": 22}}, {"branches": 2, "range_cm-1": [1036, 1078], "kinetic_energy_percent": {"O": 76, "V": 24}}], "zero_point_energy_meV_per_atom": 77.0, "vibrational_free_energy_meV_per_atom": {"50 K": 77, "100 K": 74, "200 K": 64, "298 K": 47, "600 K": -41, "1000 K": -210}, "vibrational_entropy_J_per_K_mol_atoms": {"50 K": 2.1, "100 K": 6.1, "200 K": 13.8, "298 K": 20.3, "600 K": 34.4, "1000 K": 46.3}, "isochoric_heat_capacity_J_per_K_mol_atoms": {"50 K": 3.6, "100 K": 8.2, "200 K": 14.3, "298 K": 17.8, "600 K": 22.3, "1000 K": 23.9}, "isochoric_specific_heat_at_298_K_J_per_g_K": 0.587, "mean_on_site_force_constant_N_per_m": {"Sn": 385, "V": 764, "O": 266}, "rms_displacement_along_one_axis_at_298_K_Å": {"Sn": 0.092, "V": 0.105, "O": 0.14}, "rms_displacement_along_one_axis_at_0_K_Å": {"Sn": 0.036, "V": 0.044, "O": 0.068}, "rms_displacement_by_axis_at_298_K_Å": {"Sn": {"a": 0.079, "b": 0.091, "c": 0.104}, "V": {"a": 0.106, "b": 0.118, "c": 0.089}, "O": {"a": 0.138, "b": 0.15, "c": 0.132}}}, "structure": {"cell": {"a": 10.219, "b": 8.897, "c": 5.867, "beta": 110}, "sites": [["Sn", "2a", 0, -0.0071, 0], ["V", "4c", 0.1966, 0.3287, 0.9781], ["V", "4c", 0.209, 0.5084, 0.4951], ["O", "4c", 0.1163, -0.0001, 0.3557], ["O", "4c", 0.1297, 0.8295, 0.9466], ["O", "4c", 0.1349, 0.4262, 0.7041], ["O", "4c", 0.1332, 0.1519, 0.9425], ["O", "4c", 0.1496, 0.4215, 0.198], ["O", "4c", 0.1667, 0.6805, 0.4633]], "relaxed_in": "r²SCAN", "starting_structure": "a calculated one from the Materials Project"}, "ground_state": {"method": "r²SCAN", "program": "dft", "energy_above_hull_meV_per_atom": 37, "magnetic_order": "none"}, "notes_on_the_results": {"notes": ["For the interpolation, each force constant, apart from the dipoles' part, which is summed by Ewald's method, is shared among its pair's periodic images, with weights that fall as the seventh power of their distance, and the shares are then adjusted to meet Born and Huang's conditions of rotational invariance and zero stress. That leaves the modes at the superlattice's own wavevectors as they were calculated.", "Calculated apart, the lowest mode is 27 cm⁻¹ at q = (1/5, 1/5, −1/5), where the interpolation gives 25.", "The zone's boundary is listed only where a wave doubles the cell. The softest mode there has 50% of its kinetic energy on O and 50% on V. O moves furthest.", "The dispersion's lines are in the reciprocal axes of the conventional cell, and run from Γ up to the wave that doubles the primitive cell. A point with * is interpolated, which is least sure for the lowest branches, and can make a real mode imaginary, or an imaginary one real. At ζ = 0 the longitudinal modes have their shift for that direction."]}, "run_times": {"this_property": ["r²SCAN single point, 54 runs (17 atoms): from 19 s (64 k-points) to 28 s (80 k-points) on 4 vCPUs (AMD EPYC), summing to 22 min.", "r²SCAN single point, 231 runs: from 15 s (34 atoms, 32 k-points) to 83 s (85 atoms, 16 k-points) on 16 vCPUs (AMD EPYC), summing to 1.8 h.", "r²SCAN DFPT permittivity and Born charges with their ground state (17 atoms, 36 k-points, further k-points of its own for the field's response): 10 s on 16 vCPUs (AMD EPYC).", "phonopy, phonon spectrum and thermal properties from given force constants (17 atoms): 4 s on 4 vCPUs (AMD EPYC).", "phonopy, phonon spectrum and thermal properties from given force constants (17 atoms): 37 s on 1 vCPU (Intel Xeon).", "phonopy, phonon density of states from given force constants (17 atoms): 12 s on 1 vCPU (Intel Xeon).", "phonopy, phonon dispersion from given force constants (17 atoms): 1 s on 1 vCPU (Intel Xeon).", "Together these used 31 vCPU-hours."]}}